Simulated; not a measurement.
{"formula": "P4S3", "space_group": "Pnma", "property": "relaxed structure and ground state", "method": {"name": "r²SCAN0", "program": "dft", "in_general": "The crystal is relaxed with density functional theory in a plane-wave PAW code, using r²SCAN0, a hybrid of r²SCAN with a quarter of exact exchange, with spin. DFT starts from a learned potential's guess (PET-MAD or PET-OMat) where that lies near the starting structure, and from the starting structure too where the guess goes far. A few collinear magnetic orders are tried wherever a moment survives, and the relaxation keeps the starting symmetry unless such an order lowers it. All this is at 0 K, for perfectly ordered crystals, without zero-point energy, spin–orbit coupling, a Hubbard U or long-range dispersion forces. Here r²SCAN relaxes each crystal first and searches its magnetic orders. r²SCAN0 then relaxes it again on a coarser k-mesh, and its energy is corrected to the usual mesh by the change that r²SCAN shows between the two. In HSE06, where we tested it, that leaves an error of about 2 meV per atom in an insulator, and up to 20 in a metal. Where both functionals give a crystal no moments and a gap of over 0.15 eV, and r²SCAN shows that the coarser mesh displaces its structure, that is corrected in the same way.", "caveats": ["Here k is in the reciprocal axes of the conventional cell. r²SCAN0 is meant for wide gaps. In our tests, those that it put under 5 eV were 0.8 eV too wide on average."]}, "structure": {"cell": {"a": 10.711, "b": 9.829, "c": 14.408}, "sites": [["P", "4c", 0.024, 0.25, 0.0104], ["P", "4c", 0.0748, 0.25, 0.2339], ["P", "4c", 0.2037, 0.25, 0.6816], ["P", "4c", 0.4698, 0.25, 0.9644], ["P", "8d", 0.0428, 0.1371, 0.7417], ["P", "8d", 0.2262, 0.1367, 0.1615], ["S", "4c", 0.1653, 0.25, 0.5395], ["S", "4c", 0.4294, 0.25, 0.3623], ["S", "8d", 0.0649, 0.587, 0.3739], ["S", "8d", 0.1471, 0.0877, 0.0336]], "relaxed_in": "r²SCAN0", "starting_structure": "a calculated one from the Materials Project", "before_relaxation": {"space_group": "Pnma", "cell": {"a": 10.702, "b": 9.864, "c": 14.258}, "sites": [["P", "4c", 0.0228, 0.25, 0.0097], ["P", "4c", 0.0797, 0.25, 0.2358], ["P", "4c", 0.208, 0.25, 0.6789], ["P", "4c", 0.4683, 0.25, 0.965], ["P", "8d", 0.048, 0.137, 0.7428], ["P", "8d", 0.2301, 0.1366, 0.16], ["S", "4c", 0.1651, 0.25, 0.5357], ["S", "4c", 0.4315, 0.25, 0.3595], ["S", "8d", 0.0634, 0.5868, 0.3724], ["S", "8d", 0.1475, 0.0875, 0.0318]]}}, "values": {"volume_Å3_per_atom": 27.09, "density_g_per_cm3": 1.93, "formation_energy_eV_per_atom": -0.182, "band_gap_eV": 4.5, "least_direct_gap_eV": 4.52, "magnetic_order": "none"}, "notes_on_the_results": {"notes": ["Relaxed P₄S₃: space group Pnma, 56 atoms in the primitive cell, 27.09 Å³ per atom, 1.93 g/cm³", "Neighbours: P1 and P4 have 3 S at 2.10 Å. P2, P3, P5 and P6 have 1 S at 2.08 to 2.09 Å and 2 P at 2.22 to 2.23 Å. S1, S2, S3 and S4 have 2 P at 2.08 to 2.10 Å (103° apart).", "The strongest bonds, judged by their lengths, form separate P₄S₃ groups, and the shortest contact between those is S–S at 3.72 Å.", "DFT ends in this structure both from the starting structure and from a learned potential's guess. Those two relaxations were in r²SCAN, from whose result r²SCAN0 went on.", "Formation energy: −0.182 eV per atom, from black P (space group Cmce; measured enthalpies usually start from red P or else from white P, which lies higher) and orthorhombic S₈ (space group Fddd).", "Magnetism: no moments.", "r²SCAN had relaxed the crystal to 27.03 Å³ per atom.", "Band gap (r²SCAN0): 4.50 eV, indirect, from Γ to a point near k = (0, 0.22, 0). At their nearest, the two edges' k-points lie 0.14 Å⁻¹ apart. The least direct gap is 4.52 eV, at Γ. On this structure r²SCAN's gap is 2.93 eV, and its least direct gap is 2.94 eV. Here k is in the reciprocal axes of the conventional cell. r²SCAN0 is meant for wide gaps. In our tests, those that it put under 5 eV were 0.8 eV too wide on average."]}, "run_times": {"this_calculation": ["The learned potential PET-MAD, first guess at the structure, which DFT may not use (56 atoms): 13 s on 4 vCPUs (Intel Xeon).", "r²SCAN single point, 3 runs (56 atoms): from 15 s to 20 s (both of those: 8 k-points, spin-polarised) on 16 vCPUs, summing to 52 s.", "r²SCAN single point (56 atoms, 4 k-points): 19 s on 4 vCPUs (AMD EPYC).", "r²SCAN relaxation, 4 runs (56 atoms): from 13 s (4 k-points, 5 steps) to 29 s (8 k-points, 9 steps) on 16 vCPUs (AMD EPYC), summing to 87 s.", "r²SCAN0 relaxation (56 atoms, 4 k-points, 6 steps): 93 s on 32 vCPUs (AMD EPYC).", "r²SCAN single point with band energies, 2 runs (56 atoms, 8 k-points): 31 s (bands at 11 k-points) and 68 s (bands at 33 k-points) on 16 vCPUs (Intel Xeon).", "r²SCAN0 single point with band energies (56 atoms, 4 k-points, bands at 1 k-point): 37 s on 32 vCPUs (AMD EPYC).", "Together these used 2.2 vCPU-hours."]}}